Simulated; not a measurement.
{"formula": "In7GaBi2", "space_group": "C2/c", "property": "electric field gradients and quadrupole couplings", "method": {"name": "r²SCAN+rVV10", "program": "dft", "known_error": "In our tests on 74 crystals, 83 quadrupole couplings of various elements lay typically 10% from the measured ones, and within 25% four times in five, though small ones can be far off."}, "notes": ["The gradients are for atoms at rest. Vzz is the tensor's principal value of largest size. A coupling is the size of eQVzz/h, for the isotope's tabulated quadrupole moment Q (Stone, IAEA, INDC(NDS)-0833, 2021, and for Bi arXiv:2503.19488). A site's number counts its element's sites in the structure's order. The gradients are calculated with harder PAW data than usual, which can change the gradients at elements other than Bi by about a tenth.", "Spin–orbit coupling is left out, which can move the gradients at and beside In and Bi. In our tests it moved some heavy elements' by next to nothing, and Bi's in Bi₂Se₃ by over half."], "caution": "Some of these results are doubtful; see the notes after them.", "structure": {"cell": {"a": 15.545, "b": 9.112, "c": 9.865, "beta": 128.89}, "sites": [["In", "4e", 0, 0.0099, 0.25], ["In", "8f", 0.0916, 0.3616, 0.0943], ["In", "8f", 0.1457, 0.2678, 0.8164], ["In", "8f", 0.1486, 0.2797, 0.4829], ["Ga", "4e", 0, 0.5043, 0.25], ["Bi", "8f", 0.1744, 0.0303, 0.1712]], "relaxed_in": "r²SCAN+rVV10", "starting_structure": "a calculated one from the Alexandria database"}, "values": {"sites": {"In1": {"Vzz_1e21_V_per_m2": -4.12, "asymmetry": 0.29, "isotope": "115In", "quadrupole_coupling_size_MHz": 76.9, "highest_NQR_line_MHz": 12.7}, "In2": {"Vzz_1e21_V_per_m2": 2.36, "asymmetry": 0.57, "isotope": "115In", "quadrupole_coupling_size_MHz": 44.0, "highest_NQR_line_MHz": 7.14}, "In3": {"Vzz_1e21_V_per_m2": 5.36, "asymmetry": 0.81, "isotope": "115In", "quadrupole_coupling_size_MHz": 100, "highest_NQR_line_MHz": 15.8}, "In4": {"Vzz_1e21_V_per_m2": -4.77, "asymmetry": 0.58, "isotope": "115In", "quadrupole_coupling_size_MHz": 89.0, "highest_NQR_line_MHz": 14.4}, "Ga": {"Vzz_1e21_V_per_m2": -1.44, "asymmetry": 0.0, "isotope": "69Ga", "quadrupole_coupling_size_MHz": 5.95, "highest_NQR_line_MHz": 2.98}, "Bi": {"Vzz_1e21_V_per_m2": -14.4, "asymmetry": 0.84, "Vzz_axis": "towards a neighbouring In", "isotope": "209Bi", "quadrupole_coupling_size_MHz": 147, "highest_NQR_line_MHz": 23.0}}}, "ground_state": {"method": "r²SCAN+rVV10", "program": "dft", "energy_above_hull_meV_per_atom": 44, "magnetic_order": "none"}, "notes_on_the_results": {"notes": ["At Bi, a coarser mesh of k-points changes the gradient by 10%.", "By Löwdin's projections, Bi's p orbital along the axis of Vzz holds 1.08 electrons, and the two across it 1.01 each on average. These counts move charge from anions to cations, so they compare only between sites with like neighbours, and to about 0.03 electron. In our tests an imbalance of under 0.2 electron followed the gradient poorly.", "At In1, In2, In3, In4 and Ga, a coarser mesh of k-points may change the gradient by up to a quarter, or by 0.04 × 10²¹ V/m² where it is small.", "Where the asymmetry is near 1, Vzz's sign and axis say little."]}, "run_times": {"this_property": ["r²SCAN+rVV10 single point with electric field gradients, 2 runs (20 atoms, 800 eV cutoff): 3.0 min (160 k-points) and 7.7 min (7×7×7 k-mesh) on 16 vCPUs (Intel Xeon).", "r²SCAN+rVV10 single point (20 atoms, 160 k-points): 77 s on 16 vCPUs (Intel Xeon).", "Together these used 3.2 vCPU-hours."]}}